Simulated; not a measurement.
{"formula": "MgZrIrIn", "space_group": "F-43m", "property": "lattice thermal conductivity", "of": {"temperature_K": 600}, "method": {"name": "the phonons' Boltzmann equation with three-phonon, four-phonon and isotope scattering, and wave-like tunnelling between branches, on forces from r²SCAN", "program": "The DFT code, phono3py 4.13 and FourPhonon 1.3, with our own scripts for the force constants", "known_error": "In our test of r²SCAN near 300 K on 44 crystals that are bonded in three dimensions, it lay typically 13% above single crystals' measured values and 50% above polycrystals', and one in ten was off by a factor of 2."}, "notes": ["The crystal is taken as perfectly ordered, and any mixing of its elements on one kind of site, as in a solid solution, would usually lower the conductivity, and greatly if their masses differ widely.", "The conductivity is a mean over directions, for the perfect lattice as it is at 0 K, whether or not that survives to this temperature.", "The force constants were fitted to the forces in 84 randomly displaced supercells, with Born charges found by perturbation theory with r²SCAN.", "The strongest bonds set the cubic forces' share, which says little of a loosely held atom.", "The carriers' medians are weighted by the heat that each mode carries, and that of the free path needn't be the product of the other two. These medians follow whichever modes still carry the heat, so more scattering can raise them.", "Branches are counted from the lowest at each wavevector.", "The phonons' mesh has 3,375 wavevectors, and a listed mode's share of the heat is that of all its equivalent wavevectors together. The modes nearest Γ also stand for the longer waves that the mesh misses, so their shares, and those of the lowest frequencies, depend on the mesh.", "Tunnelling between branches is in the conductivity, and is left out of the shares of the heat and of the medians.", "Wavevectors q are in the reciprocal axes of the conventional cell.", "The values leave out spin–orbit coupling.", "The remaining notes are on the crystal's structure and ground state.", "In an intermetallic compound, boride, carbide or silicide of a transition metal, the gap in r²SCAN can be too wide as well as too narrow."], "structure": {"cell": {"a": 6.596}, "sites": [["Mg", "4a", 0, 0, 0], ["Zr", "4c", 0.25, 0.25, 0.25], ["Ir", "4b", 0.5, 0.5, 0.5], ["In", "4d", 0.75, 0.75, 0.75]], "relaxed_in": "r²SCAN", "starting_structure": "a calculated one from the Open Quantum Materials Database"}, "values": {"conductivity_W_per_m_K": 2.8, "isotopically_pure_conductivity_W_per_m_K": 2.9, "conductivity_in_100_nm_grains_W_per_m_K": 2.4, "frequency_below_which_heat_is_carried_in_100_nm_grains_cm-1": {"50%": 65, "90%": 129}, "percent_of_heat_by_the_lowest_three_branches_in_100_nm_grains": 82, "lattice_thermal_diffusivity_mm2_per_s": 1.3, "isochoric_heat_capacity_MJ_per_m3_K": 2.27, "heat_carriers": {"median_free_path_nm": 11, "median_speed_km_per_s": 2.2, "median_lifetime_ps": 4.6, "percent_of_heat_capacity_that_carries_half_the_heat": 2.1}, "frequency_below_which_heat_is_carried_cm-1": {"50%": 58, "90%": 123}, "percent_of_heat_by_frequency_cm-1": {"0 to 20": 5, "20 to 40": 22, "40 to 60": 24, "60 to 80": 23, "80 to 100": 7, "100 to 120": 8, "120 to 140": 3, "140 to 160": 4, "over 160": 4}, "percent_of_heat_by_branch": {"1": 34, "2": 21, "3": 29, "4": 4, "5": 4, "6": 2, "7 to 12": 6}, "modes_that_carry_the_most_heat": [{"branch": 3, "at": "q = (1/15, 1/15, 1/15)", "equivalent_wavevectors": 8, "frequency_cm-1": 30, "speed_km_per_s": 5.1, "lifetime_ps": 16, "percent_of_heat": 3.8}, {"branch": 3, "at": "q = (2/15, 0, 0)", "equivalent_wavevectors": 6, "frequency_cm-1": 28, "speed_km_per_s": 4.0, "lifetime_ps": 35, "percent_of_heat": 3.8}, {"branch": 3, "at": "q = (1/5, 1/15, 1/15)", "equivalent_wavevectors": 24, "frequency_cm-1": 52, "speed_km_per_s": 4.5, "lifetime_ps": 7.5, "percent_of_heat": 3.0}, {"branch": 1, "at": "q = (1/5, 1/15, 1/15)", "equivalent_wavevectors": 24, "frequency_cm-1": 26, "speed_km_per_s": 3.0, "lifetime_ps": 14, "percent_of_heat": 2.5}, {"branch": 1, "at": "q = (1/3, 1/5, 1/15)", "equivalent_wavevectors": 48, "frequency_cm-1": 37, "speed_km_per_s": 2.8, "lifetime_ps": 8.1, "percent_of_heat": 2.1}, {"branch": 3, "at": "q = (2/15, 2/15, 0)", "equivalent_wavevectors": 12, "frequency_cm-1": 46, "speed_km_per_s": 4.5, "lifetime_ps": 8.9, "percent_of_heat": 2.0}, {"branch": 1, "at": "q = (4/15, 2/15, 0)", "equivalent_wavevectors": 24, "frequency_cm-1": 31, "speed_km_per_s": 3.3, "lifetime_ps": 10, "percent_of_heat": 2.0}, {"branch": 1, "at": "q = (1/15, 1/15, 1/15)", "equivalent_wavevectors": 8, "frequency_cm-1": 13, "speed_km_per_s": 2.2, "lifetime_ps": 43, "percent_of_heat": 1.9}], "heat_capacity_weighted_anharmonic_linewidth_percent_of_frequency": 2.7, "cubic_forces_at_classical_thermal_displacements_percent_of_harmonic": 18, "four_phonon_percent_of_heat_carrying_phonons_scattering": 10, "tunnelling_percent_of_conductivity": 7}, "ground_state": {"method": "r²SCAN", "program": "dft", "energy_above_hull_meV_per_atom": 28, "magnetic_order": "none"}, "notes_on_the_results": {"notes": ["The conductivity would be 11% higher without four-phonon scattering, and 2% higher in the relaxation-time approximation.", "Our own correction for the longest sound waves, which phono3py's mesh samples poorly, gives 7% of the conductivity.", "The grains' walls are taken to scatter every phonon. The conductivity in grains includes 0.19 W/(m K) of tunnelling, which was calculated again with the walls' scattering added to the modes' widths.", "Tunnelling isn't calculated again for the mean values without four-phonon scattering and with one isotope of each element, but is held at 0.21 W/(m K).", "By the fitted force constants, the lowest optical mode at Γ is 127 cm⁻¹, with 53% of its kinetic energy on Ir, 28% on In and 11% on Mg; and the lowest mode of the waves that double the cell, at X, is 63 cm⁻¹, moving the atoms mostly across the wavevector, with 59% of its kinetic energy on Ir and 28% on In. A mode can be low because its atoms are heavy, so these shares needn't show which atom is held most loosely.", "A separate calculation of its harmonic spectrum, by frozen waves, found no imaginary mode at its own wavevectors."]}, "run_times": {"this_property": ["Drawing of randomly displaced supercells: 1 s on 4 vCPUs (AMD EPYC).", "r²SCAN single point, 80 runs: from 8 s (16 atoms, 16 k-points) to 29 s (28 atoms, 16 k-points) on 4 vCPUs (AMD EPYC), summing to 25 min.", "r²SCAN single point, 8 runs (32 atoms): from 10 s (16 k-points) to 21 s (36 k-points) on 16 vCPUs (AMD EPYC), summing to 1.9 min.", "r²SCAN DFPT permittivity and Born charges with their ground state (4 atoms, 6×6×6 k-mesh, further k-points of its own for the field's response): 14 s on 4 vCPUs (AMD EPYC).", "phono3py and FourPhonon, phonon Boltzmann transport with three-phonon scattering and randomly sampled four-phonon processes, after a fit of force constants to given forces (4 atoms, 3,375 three-phonon q-points): 1.8 min on 16 vCPUs (AMD EPYC).", "Together these used 2.7 vCPU-hours."]}}